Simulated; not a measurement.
{"step": "MoO2F2* + Si* → MoO2F* + SiF*", "covered_by": "Si*, 12 in the cell, or 10.7 a nm²", "face": "Mo(110)", "about": "Part of a network of reactions for the thermal atomic layer deposition of Mo on itself. The slab was cut from the crystal at rev-vdW-DF2's lattice (a = 3.149 Å), and is 6.7 Å thick, with its lowest 50% of atoms held. In rev-vdW-DF2's tests of this slab with Cl, CO and an adatom, a finer k-mesh than the energies' moved an energy of adsorption by up to 0.03 eV (1.5%), a wider cell (where the site was the same) by 0.02 eV (0.8%), and more held layers by 0.02 eV (0.9%), where the percentages are of those energies' mean size. ", "method": "Plane-wave PAW DFT in our DFT code. rev-vdW-DF2 made the structures and vibrations, from starts that learned potentials proposed, and r²SCAN+rVV10, optB88-vdW and RPBE are single points on those structures. optB88-vdW is close kin to rev-vdW-DF2, so their agreement shows little. RPBE has no dispersion, so it binds large fragments too weakly, to the slab and to each other. A star marks what is adsorbed. Energies are electronic, with no zero-point energy unless they say so. PET-MAD ran with D3 dispersion. The slab is Mo64, with its lowest 32 atoms held, in a cell of 1.12 nm² by 25 Å, with a dipole correction. Its k-mesh is 2×2 shifted for structures and 3×3 for energies, which are extrapolated from a Gaussian smearing of 0.2 eV. Each energy had a search for lower electronic states. rev-vdW-DF2's also tested for a magnet, and the other methods have spin only where it found one. In a bond or a structure the slab's atoms are marked (s) and the layer's (l), and z is from the slab's highest atom under the layer alone. Atoms count as bonded within 1.22 times the sum of their covalent radii plus 0.1 Å, and hollows of different stacking aren't told apart. Wavenumbers are with the slab held still, so by the reduced mass the stretch of a bond to one of its atoms is too low, by up to about half where that atom is much the lighter. The layer is held still too, so the stretch of a heavy atom's bond to one of its light atoms can be several times too low. The layer serves as the surface. Its atoms stay near their places in the lowest arrangement found in which all touch the slab, and none of the slab's moves by over about 1.8 Å. Each energy is taken against that layer alone. Whatever the equation names is added to the whole layer. Whether such a layer would form, or last at a process's temperature, isn't tested here. Each reactant and product is at its lowest found, in a cell of its own with the whole layer.", "the_layer_alone_in_rev-vdW-DF2": {"copies_by_their_bonds": {"Si to 4 Mo": 8, "Si to 3 Mo": 4}, "contacts_of_bonding_length_between_copies": {"Si–Si": 12}}, "search": "The learned potential PET-MAD began 18 scans and 40 guesses with the bonds half made, and refined the lowest. DFT tried 2 of its lowest paths, and a lower one may exist. Moves between sites are taken to be faster than the step.", "known_errors": ["Against 15 barriers of small molecules on Ru, Rh, Ir and NiAl, derived from measurements (three are those of functionals that match molecular beams, one of them RPBE), the mean absolute error was 0.41 eV (46% of the mean size) in rev-vdW-DF2, 0.50 (55%) in r²SCAN+rVV10, 0.35 (39%) in optB88-vdW and 0.16 (18%) in RPBE. On average rev-vdW-DF2 put the 7 from the gas 0.56 eV (77%) too low, the 5 splittings on the surface 0.29 eV (31%) too low and the 3 recombinations 0.28 eV (22%) too high. In rev-vdW-DF2, 29 differences between them of over 0.2 eV (0.87 on average) were 58% off, and 86% had the right sign. So rev-vdW-DF2 missed our pass mark (0.2 eV and 25%, with differences under 50% off and 85% right in sign). RPBE met it. Trends between faces are barely tested. No measured case had a halogen, a precursor or a large ligand, or was on Mo or a silicide.", "In all 26 whole reactions that were checked against tabulated enthalpies (of metal halides, carbonyls and RuO₄), all four methods put the way from the gaseous precursor to the film too far uphill, by a mean 1.6 to 1.9 eV a molecule (47% to 57% of the mean size). Their spread doesn't show this error, and how it's shared among the steps is unknown.", "That check is of clean faces. Among spectators only two values were checked, water's binding among O on Ru and CO's barrier to burning among O on Rh (with 0.44 of a layer, against the measured 0.5), and the mean absolute error was 0.18 eV (20% of the mean size) in rev-vdW-DF2, 0.33 (37%) in r²SCAN+rVV10, 0.18 (21%) in optB88-vdW and 0.27 (30%) in RPBE. These are too few for a pass.", "A lower arrangement may exist. A fragment that is no step's reactant has seldom had such a start.", "Of 161 random states and tops on covered faces, a search twice as long from another seed found one lower by over 0.1 eV for 29 (18%), by 1.12 eV at most, and only a higher one for 25. It found one for 1 of the 2 that had none.", "In 14 random cases with no spin in the narrower cells, VASP's r²SCAN+rVV10 gave the saddles' heights over their two ends within 0.008 eV of this program's on average (1.0% of their mean size), and 0.04 eV at worst."], "outcome": "The top is a saddle that was converged on DFT's forces, with a negative curvature along its mode. DFT relaxations from its two sides gave the structures before and after it. Those could stop at 0.05 eV/Å, so either may be a shelf and no true minimum.", "top_above_the_reactants_eV": {"covered": {"rev-vdW-DF2": 0.49, "r²SCAN+rVV10": 0.44, "optB88-vdW": 0.49, "RPBE": 0.57, "range": "0.13 eV, 26% of their mean size (0.05 eV without RPBE)"}, "clean": {"rev-vdW-DF2": 0.41, "r²SCAN+rVV10": 0.49, "optB88-vdW": 0.44, "RPBE": 0.48}}, "rise_of_the_top_from_the_clean_face_eV": {"rev-vdW-DF2": 2.32, "r²SCAN+rVV10": 2.01, "optB88-vdW": 2.37, "RPBE": 1.86, "range": "0.51 eV, 24% of their mean size (0.36 eV without RPBE)", "signs": "agree"}, "rates": {"about": "By transition-state theory, at kT/h over the highest in free energy of the top and the two sides, with no tunnelling, diffusion or count of equivalent paths. Where two fragments meet, a constant is per site, and is to be multiplied by both coverages. The adsorbate's atoms vibrate harmonically on a rigid slab, with imaginary modes and those under 50 cm⁻¹ raised to that, which understates the entropy of what is loosely bound. They leave out the layer's own vibrations and the entropy of its arrangements. The products apart have no energy here, so no rise to them is counted.", "°C": [200, 300, 400], "forward": {"rev-vdW-DF2_zero_point_change_to_the_top_eV": -0.01, "rev-vdW-DF2_prefactor_over_the_top_at_300_°C_per_s": "2.4e+12", "log10_rate_constant_per_s": {"rev-vdW-DF2": [7.3, 8.2, 8.9], "r²SCAN+rVV10": [7.8, 8.6, 9.2], "optB88-vdW": [7.3, 8.2, 8.9], "RPBE": [6.5, 7.5, 8.2], "range": [1.3, 1.1, 1.0], "range_without_RPBE": [0.5, 0.4, 0.3]}}}, "in_rev-vdW-DF2": {"apart": {"MoO2F2*": "Mo to 3 Si; O to 1 Si (×2)", "Si*": "Si to 3 Mo and 2 Si"}, "along_the_path": {"before": {"eV_against_the_top_on_the_structures_mesh": -0.17, "parting_Mo1–F3_Å": 1.89, "forming_F3–Si6_Å": 3.44, "bonded": "Mo to 2 Si; O to 1 Si (×2); Si to 3 Mo and 2 Si"}, "top": {"eV_against_the_top_on_the_structures_mesh": 0.0, "parting_Mo1–F3_Å": 2.01, "forming_F3–Si6_Å": 2.3, "bonded": "Mo to 3 Si; O to 1 Si (×2); Si to 3 Mo and 2 Si"}, "after": {"eV_against_the_top_on_the_structures_mesh": -0.89, "parting_Mo1–F3_Å": 3.44, "forming_F3–Si6_Å": 1.62, "bonded": "Mo to 2 Si; O to 1 Si (×2); Si to 3 Mo and 2 Si"}}, "at_the_top": {"bonds_to_the_slab_Å": {"Mo1–Si(l)": [2.45, 2.97, 3.1], "O4–Si(l)": [1.65], "O5–Si(l)": [1.66], "Si6–Si(l)": [2.4, 2.41], "Si6–Mo(s)": [2.66, 2.67, 2.68]}, "own_bonds_Å": {"Mo1–F2": 1.85, "Mo1–F3": 2.01, "Mo1–O4": 1.97, "Mo1–O5": 1.9}, "bader_charge_e": -1.86, "bader_charges_e": {"Mo1": 1.94, "F2": -0.57, "F3": -0.7, "O4": -1.34, "O5": -1.32, "Si6": 0.13}, "work_function_eV": {"the_layer_alone": 5.19, "with_it": 5.39}, "moment_of_the_cell_μB": 1.07, "wavenumbers_cm-1": "114i 79 84 106 123 166 176 206 220 243 259 306 413 475 550 615 646 662", "structure_Å": "Mo1 0.00 0.00 3.87; F2 1.04 -0.01 5.41; F3 -0.30 -1.98 4.03; O4 0.19 1.90 3.42; O5 -1.84 0.07 3.42; Si6 -0.14 -3.16 2.06; Si(l) 1.46 -0.42 1.96; Si(l) 0.21 2.32 1.82; Si(l) -2.11 0.04 1.78; Mo(s) -1.68 -3.97 0.04; Mo(s) 1.05 -4.00 -0.19; Mo(s) 0.10 -1.45 0.01; Si(l) 2.24 -2.92 1.92; Si(l) 0.17 -5.54 1.88"}}, "notes": ["The equation's Si* is a further atom on the whole layer, which is often bound more weakly than the layer's own, and its coverage isn't the layer's. Handing the same piece to the layer's own atoms is another step, the plain splitting."], "doubts": ["Some of these results are doubtful; see the notes after them."], "notes_on_the_results": {"doubts": ["MoO2F2* moves an atom of the slab or the layer by 0.8 Å, so it doesn't simply lie on the face as that was cut.", "In rev-vdW-DF2 1 of 5 starts of MoO2F2* didn't stay as they were. The lowest of those became MoO2F* + F*, 1.00 eV below the given state, which may be short-lived.", "On PET-MAD 37 of 112 starts of MoO2F2* on the clean face broke up, so it may split as it lands. Its state is only the lowest that stayed whole.", "In rev-vdW-DF2 1 of 5 starts of Si* didn't stay as they were. The lowest of those moved an atom of the surface by 1.9 Å, 0.33 eV above the given state.", "The top moves an atom of the slab or the layer by 1.18 Å, so it doesn't simply lie on the face as that was cut."]}, "run_times": ["a search for a fragment's layers with the learned potential PET-MAD (89 atoms): 1,412 s on 16 vCPUs (AMD EPYC).", "anneals by molecular dynamics, and relaxations with a learned potential, and not DFT (76 atoms): 113 s on one shared H100.", "relaxations with a learned potential, and not DFT (76 atoms): 1 s on one shared H100.", "rev-vdW-DF2 relaxation of a slab in our DFT code, 5 runs (76 atoms): 47 to 118 s each on 16 vCPUs (AMD EPYC).", "rev-vdW-DF2 single point on a slab in our DFT code, with a search for lower electronic states, 4 runs (76 to 82 atoms): 22 to 503 s each on 16 vCPUs (AMD EPYC).", "a search for a fragment's poses with the learned potential PET-MAD (81 atoms): 1,366 s on 16 vCPUs (Intel Xeon).", "a search for a step's saddles with the learned potential PET-MAD, 2 runs (82 atoms): 1,166 to 1,191 s each on 16 vCPUs (AMD EPYC, Intel Xeon).", "rev-vdW-DF2 search for a saddle and its ends in our DFT code, with the learned potential PET-MAD choosing the steps (82 atoms): 1,716 s on 16 vCPUs (AMD EPYC).", "r²SCAN+rVV10 single point on a slab in our DFT code, with a search for lower electronic states, 2 runs (76 to 82 atoms): 166 to 417 s each on 16 vCPUs (AMD EPYC).", "optB88-vdW single point on a slab in our DFT code, with a search for lower electronic states, 2 runs (76 to 82 atoms): 41 to 728 s each on 16 vCPUs (AMD EPYC, Intel Xeon).", "RPBE single point on a slab in our DFT code, with a search for lower electronic states, 2 runs (76 to 82 atoms): 73 to 261 s each on 16 vCPUs (AMD EPYC, Intel Xeon).", "rev-vdW-DF2 force constants of an adsorbate by finite differences in our DFT code (82 atoms): 4,446 s on 16 vCPUs (Intel Xeon)."]}